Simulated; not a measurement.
{"formula": "EuPt4B", "space_group": "P6/mmm", "property": "plasma frequency and Fermi velocity", "method": {"name": "r²SCAN", "program": "The DFT code and BoltzTraP2 26.3.1", "known_error": "In our tests on 28 metals, its plasma frequencies missed the measured ones by 13% in the median and were mostly too high, most of all in the magnets Fe and FeSn, at 1.7 and 2.6 times the measured."}, "notes": ["BoltzTraP2 interpolated the bands from 549 irreducible k-points. The sums over the Fermi surface are at 300 K, without spin–orbit coupling. The plasma frequency is Drude's, unscreened. All electrons are taken to have one mean free path λ, which isn't calculated. Correlations that make electrons heavier are left out.", "These are the figures of the magnetic order that is given, and can change much with that order.", "The remaining notes are on the crystal's structure and ground state.", "r²SCAN puts Eu's filled 4f levels too high, which narrows the gap of a compound of divalent Eu or closes it, and its volume can be 5% too small. It also binds trivalent Eu too weakly, by about 0.6 eV for each Eu atom beyond its usual error, in our test against measurement.", "r²SCAN can choose the wrong magnetic order in a metal."], "caution": "The crystal's structure or ground state is in some doubt; see the notes after the results.", "values": {"plasma_frequency_eV": 3.51, "rms_fermi_velocity_1e5_m_per_s": 2.65, "resistivity_times_mean_free_path_1e-16_ohm_m2": 15.1, "lowest_plasma_frequency_eV": 3.0, "highest_plasma_frequency_eV": 4.37, "resistivity_times_mean_free_path_along_best_axis_1e-16_ohm_m2": 11.4, "resistivity_times_mean_free_path_along_worst_axis_1e-16_ohm_m2": 18.0, "spin_polarisation_of_current_percent": -30}, "structure": {"cell": {"a": 5.49, "c": 7.579}, "sites": [["Eu", "1a", 0, 0, 0], ["Eu", "1b", 0, 0, 0.5], ["Pt", "2c", "1/3", "2/3", 0], ["Pt", "6i", 0.5, 0, 0.301], ["B", "2d", "1/3", "2/3", 0.5]], "relaxed_in": "r²SCAN", "starting_structure": "a measured one from the Crystallography Open Database"}, "ground_state": {"method": "r²SCAN", "program": "dft", "energy_above_hull_meV_per_atom": 0, "magnetic_order": "ferromagnetic", "kind_of_order_is_decided_in_this_method": false}, "notes_on_the_results": {"notes": ["The plasma frequency is 3.00 eV in the ab plane and 4.37 along c, with a root mean square of 3.51.", "The resistivity times λ is 18.0 × 10⁻¹⁶ Ω m² in the ab plane and 11.4 along c, with a harmonic mean of 15.1.", "The mean plasma frequency is 2.08 eV for the majority spin and 2.83 eV for the minority spin, which add in squares. In these sums the two spins have 0.93 and 0.18 states per eV and atom, with root-mean-square velocities of 1.72 and 5.25 × 10⁵ m/s. With one relaxation time, the current's spin polarisation is 30%, in favour of the minority spin.", "The remaining notes are on the crystal's structure and ground state.", "The magnetic order is undecided, since the lowest states are too close to rank with confidence."]}, "run_times": {"this_property": ["r²SCAN single point with band energies, 8 runs (12 atoms, 864 k-points, spin-polarised): from 56 s (bands at 48 k-points) to 99 s (bands at 320 k-points) on 16 vCPUs (AMD EPYC), summing to 10 min.", "BoltzTraP2, band interpolation and Boltzmann transport, 4 runs (12 atoms, 27 bands): from 14 s (95 irreducible k-points) to 20 s (549 irreducible k-points) on 4 vCPUs (AMD EPYC), summing to 66 s.", "Together these used 2.8 vCPU-hours."]}}